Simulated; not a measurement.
{"material": "amorphous SiO₂/largely crystalline HfO₂ with an oxide layer of 75% V and 25% Zr", "family": "dipole layers between amorphous silica and largely crystalline hafnia", "design": {"dopant": "Zr", "codopant": "V", "share": 75}, "added_cations_1e14_per_cm2": {"V": 5.44, "Zr": 1.81}, "method": "Learned potentials made this structure. NEP89 quenched the two films, and PET-MAD relaxed them, and then, with every mass set to 25 u, melted the middle of the stack at 5000 K, held it at 3200 K for 4.5 ps, cooled it to 1400 K in 9 ps and then to 100 K, and relaxed it. r²SCAN at 500 eV (PAW, Γ point, dipole correction) then relaxed it for up to 12 steps, towards 0.12 eV/Å. Atoms tagged 0 stayed where the potentials put them, and those tagged 2 moved as one body. The undoped stacks' and crystalline oxides' values were calculated beforehand in the DFT code, with the same PAW files. A threshold shift is the vacuum step of a blank, which is the same stack with a layer of HfO₂, less this stack's.", "check_against_measurements": "This method missed its check: for six elements, differences between mean shifts were 0.32 V off, where 0.25 was allowed and predicting no change gives 0.44. That supports a large change's direction, and not its size. The other quantities are unchecked. No measured shift was compared for V. No measured shift was compared for Zr.", "limits": "There is no silicon channel, gate metal or fixed charge, and the layer was put at the interface by hand. The potentials have no explicit long-range electrostatics. PET-MAD's energies favour large dipoles more than r²SCAN's do, so it probably exaggerates differences between layers. The slab's free faces can set its gap. The melt's height is fixed by an assumed volume for each oxide, which the added thickness mostly repeats.", "note": "This is one small glass. Its step scatters from glass to glass by 0.6 to 1.2 V, depending on the layer, so only the mean of many is a prediction. A state's shares are as the DFT code divides it among the atoms, and another division would give other shares.", "zero_of_the_shifts": "The blank only adds HfO₂ to HfO₂, which should shift nothing, yet its vacuum step lies 0.26 ± 0.05 V from that of the stack with no layer, for an unknown cause. So the zero of these shifts is unsure by about that much, and those from the blank were mostly more negative than the measured ones. This layer's mean shift is negative from the blank and positive from the stack with no layer, so the calculation doesn't show which way it moves a threshold.", "threshold_shift_of_all_cells_V": {"mean": -0.141, "standard_error": 0.065, "cells": 125, "mean_from_the_stack_with_no_layer": 0.126}, "r2SCAN": {"vacuum_step_hafnia_less_silica_eV": -0.712, "slab_gap_eV": 2.043, "highest_filled_state_shares": {"Si": 0.0, "O": 0.94, "Hf": 0.05, "V": 0.01, "Zr": 0.0}, "lowest_empty_state_shares": {"Si": 0.0, "O": 0.24, "Hf": 0.03, "V": 0.73, "Zr": 0.0}, "threshold_shift_V": -0.692, "largest_force_left_eV_per_angstrom": 0.072, "dopants": {"V": {"effective_coordination_number": 4.02, "oxygen_bond_angstrom": 1.738, "share_of_its_oxygens_on_Si": 0.04, "share_of_its_oxygens_on_Hf": 0.8}, "Zr": {"effective_coordination_number": 5.38, "oxygen_bond_angstrom": 2.087, "share_of_its_oxygens_on_Si": 0.4, "share_of_its_oxygens_on_Hf": 0.3}}, "Si_O_Si_bridges": 46, "oxygens_on_one_Si": 4, "O_O_bonds": 0}, "structure_from_the_learned_potentials": {"cell_angstrom": [10.5, 10.5, 30.0], "elements": "Si O Si O O Si Si O Si O O O O Si O Si O O O O Si O Si O O Si Si Si O O O O Si O O Si O O O Si O O O Si O Si O O O O O O O Si Si O O O O O O O Si Si Si O Si O O Si O O O Hf O O O Hf Hf O Hf O O O O O O O O O O Hf O O O Hf O O O Hf O O O O O Hf O O O Hf O Hf O Hf Hf O Hf O O O O O Hf Hf O Hf Hf O O O Hf O Hf Hf O O Hf O O O Hf O Hf Hf O O O V V V O V O O O O O O O O Zr Zr O V O O O O O V O", "tags": "000011000110111111111010000111101010110101001101010011001110000000001100122111212212122122211111112122112221221221221211122211112212211221222111111111111111111111111111111", "positions_angstrom": [[4.75, 7.036, 8.811], [2.42, 5.132, 6.065], [0.911, 1.338, 6.33], [9.968, 1.146, 5.561], [8.14, 0.756, 12.506], [7.328, 5.636, 9.464], [4.015, 5.354, 6.443], [6.361, 6.863, 9.021], [9.177, 10.267, 5.994], [10.252, 7.978, 10.066], [5.506, 0.514, 12.4], [8.077, 5.046, 8.164], [4.156, 4.153, 13.041], [4.259, 0.686, 11.355], [8.917, 3.262, 11.315], [0.114, 8.06, 11.67], [2.982, 4.415, 10.6], [9.821, 6.891, 12.483], [4.671, 0.736, 9.761], [2.122, 8.854, 9.447], [1.738, 4.674, 9.577], [4.184, 5.686, 8.052], [2.92, 8.467, 10.806], [8.884, 2.545, 8.276], [4.571, 6.675, 5.655], [6.017, 2.934, 6.418], [1.333, 4.062, 6.659], [6.717, 1.417, 12.974], [1.748, 7.857, 11.798], [8.346, 3.985, 17.244], [3.466, 9.79, 11.529], [9.097, 10.41, 7.634], [0.093, 3.162, 11.599], [2.568, 8.235, 5.674], [3.385, 2.006, 11.719], [8.727, 3.839, 7.303], [10.089, 9.527, 12.129], [7.038, 1.637, 9.915], [7.56, 3.459, 6.213], [8.262, 6.425, 12.268], [10.188, 4.301, 6.665], [6.536, 2.851, 12.144], [1.618, 2.688, 5.824], [0.97, 7.788, 9.027], [1.482, 6.242, 9.232], [9.554, 0.48, 11.681], [4.386, 8.223, 7.751], [0.149, 1.61, 12.075], [6.209, 0.022, 7.67], [9.551, 0.631, 10.045], [0.701, 8.116, 7.492], [10.209, 9.089, 5.474], [0.442, 3.931, 10.217], [2.992, 3.582, 12.03], [6.171, 10.5, 6.04], [0.667, 1.459, 7.93], [8.197, 6.246, 10.666], [6.662, 4.295, 10.095], [4.088, 7.43, 10.27], [5.818, 1.536, 5.579], [7.659, 10.104, 5.464], [1.819, 3.884, 8.18], [4.148, 8.184, 6.128], [5.887, 1.155, 8.78], [1.2, 8.951, 6.188], [4.926, 4.071, 6.025], [9.696, 1.158, 8.52], [5.078, 9.391, 5.539], [0.346, 3.335, 16.079], [7.399, 3.011, 10.749], [1.77, 10.483, 6.2], [5.759, 2.565, 7.989], [4.126, 4.359, 20.357], [4.259, 2.472, 24.112], [0.258, 9.476, 22.523], [1.485, 4.183, 20.863], [9.59, 10.128, 17.428], [5.459, 9.631, 20.204], [6.925, 7.722, 23.009], [7.646, 5.158, 13.086], [4.261, 5.971, 24.11], [3.116, 0.723, 24.533], [0.795, 0.733, 21.002], [5.558, 7.721, 24.481], [9.432, 7.641, 21.024], [0.261, 5.974, 22.523], [5.509, 9.475, 22.525], [8.587, 5.958, 19.445], [0.306, 4.222, 24.478], [8.035, 2.472, 22.72], [8.037, 5.973, 22.718], [2.618, 4.132, 19.004], [6.764, 7.743, 20.58], [6.456, 9.054, 15.148], [6.666, 4.24, 20.854], [5.394, 5.94, 20.415], [1.956, 0.296, 16.715], [10.386, 7.748, 18.852], [8.365, 4.223, 24.531], [0.103, 5.939, 20.33], [5.506, 2.474, 22.524], [3.117, 7.723, 24.532], [3.679, 5.175, 17.39], [4.258, 7.59, 20.244], [0.256, 2.471, 22.52], [9.51, 2.471, 24.108], [3.114, 4.223, 24.536], [5.086, 7.362, 17.084], [5.556, 4.222, 24.481], [9.513, 9.472, 24.111], [6.524, 0.764, 20.91], [9.51, 5.971, 24.108], [0.309, 0.724, 24.48], [8.094, 3.954, 19.292], [1.674, 4.223, 23.007], [2.787, 9.474, 22.721], [3.018, 0.801, 18.39], [5.509, 5.972, 22.524], [8.147, 7.909, 17.84], [9.402, 4.061, 20.814], [6.082, 5.404, 18.473], [8.367, 0.724, 24.536], [4.261, 9.473, 24.11], [6.924, 0.723, 23.01], [3.651, 9.096, 15.45], [2.553, 7.951, 19.128], [5.3, 9.398, 16.789], [0.157, 4.28, 18.668], [2.784, 2.474, 22.722], [2.788, 5.972, 22.721], [5.278, 2.423, 20.379], [5.557, 0.724, 24.482], [1.673, 0.722, 23.006], [10.04, 7.928, 16.792], [0.55, 8.926, 15.186], [8.036, 9.473, 22.727], [1.676, 7.723, 23.007], [1.787, 8.052, 17.169], [8.367, 7.72, 24.535], [0.308, 7.724, 24.479], [6.923, 4.223, 23.007], [1.736, 2.27, 19.006], [0.139, 9.366, 20.454], [0.221, 2.543, 20.376], [8.532, 7.45, 15.268], [4.632, 0.813, 16.77], [6.464, 2.129, 14.43], [5.214, 5.676, 16.981], [7.054, 7.58, 14.571], [8.344, 7.735, 19.529], [7.539, 1.09, 16.933], [2.034, 9.282, 15.96], [4.103, 0.727, 20.233], [5.985, 6.201, 14.968], [8.712, 9.678, 19.765], [1.72, 9.788, 19.236], [6.522, 9.935, 18.49], [10.358, 6.011, 16.481], [7.314, 7.668, 12.825], [4.051, 9.37, 18.469], [5.928, 2.301, 16.965], [5.991, 4.224, 13.895], [1.405, 3.678, 12.518], [10.055, 4.375, 16.983], [9.109, 1.847, 19.16], [4.143, 2.646, 18.426], [1.476, 7.758, 20.916], [5.607, 4.056, 15.959], [6.585, 2.606, 18.873], [8.419, 0.388, 18.283], [1.921, 6.025, 19.147]]}, "structure_after_r2SCAN": {"cell_angstrom": [10.5, 10.5, 30.0], "elements": "Si O Si O O Si Si O Si O O O O Si O Si O O O O Si O Si O O Si Si Si O O O O Si O O Si O O O Si O O O Si O Si O O O O O O O Si Si O O O O O O O Si Si Si O Si O O Si O O O Hf O O O Hf Hf O Hf O O O O O O O O O O Hf O O O Hf O O O Hf O O O O O Hf O O O Hf O Hf O Hf Hf O Hf O O O O O Hf Hf O Hf Hf O O O Hf O Hf Hf O O Hf O O O Hf O Hf Hf O O O V V V O V O O O O O O O O Zr Zr O V O O O O O V O", "tags": "000011000110111111111010000111101010110101001101010011001110000000001100122111212212122122211111112122112221221221221211122211112212211221222111111111111111111111111111111", "positions_angstrom": [[4.75, 7.036, 8.811], [2.42, 5.132, 6.065], [0.911, 1.338, 6.33], [9.968, 1.146, 5.561], [8.123, 0.721, 12.466], [7.323, 5.628, 9.442], [4.015, 5.354, 6.443], [6.361, 6.863, 9.021], [9.177, 10.267, 5.994], [10.258, 8.008, 10.059], [5.479, 0.484, 12.326], [8.077, 5.046, 8.164], [4.115, 4.138, 12.938], [4.219, 0.672, 11.312], [8.901, 3.243, 11.297], [0.114, 8.066, 11.666], [2.954, 4.399, 10.555], [9.81, 6.892, 12.448], [4.657, 0.733, 9.733], [2.135, 8.837, 9.436], [1.703, 4.674, 9.564], [4.184, 5.686, 8.052], [2.916, 8.445, 10.8], [8.884, 2.545, 8.276], [4.571, 6.675, 5.655], [6.017, 2.934, 6.418], [1.333, 4.062, 6.659], [6.693, 1.363, 12.906], [1.742, 7.835, 11.785], [8.069, 3.784, 16.783], [3.432, 9.781, 11.51], [9.097, 10.41, 7.634], [0.067, 3.153, 11.577], [2.568, 8.235, 5.674], [3.33, 1.98, 11.663], [8.727, 3.839, 7.303], [10.1, 9.533, 12.11], [7.05, 1.621, 9.888], [7.56, 3.459, 6.213], [8.283, 6.392, 12.154], [10.188, 4.301, 6.665], [6.526, 2.805, 12.085], [1.618, 2.688, 5.824], [0.97, 7.788, 9.027], [1.457, 6.239, 9.223], [9.549, 0.472, 11.669], [4.386, 8.223, 7.751], [0.129, 1.61, 12.073], [6.209, 0.022, 7.67], [9.559, 0.634, 10.037], [0.701, 8.116, 7.492], [10.209, 9.089, 5.474], [0.402, 3.932, 10.195], [2.948, 3.554, 11.968], [6.171, 10.5, 6.04], [0.667, 1.459, 7.93], [8.315, 6.176, 10.561], [6.646, 4.299, 10.092], [4.086, 7.411, 10.27], [5.818, 1.536, 5.579], [7.659, 10.104, 5.464], [1.819, 3.884, 8.18], [4.148, 8.184, 6.128], [5.887, 1.155, 8.78], [1.2, 8.951, 6.188], [4.926, 4.071, 6.025], [9.696, 1.158, 8.52], [5.078, 9.391, 5.539], [-0.001, 3.135, 15.539], [7.398, 3.003, 10.708], [1.77, 10.483, 6.2], [5.759, 2.565, 7.989], [3.909, 4.158, 19.952], [4.024, 2.252, 23.677], [0.024, 9.255, 22.089], [1.258, 3.954, 20.414], [9.39, 9.904, 17.009], [5.217, 9.423, 19.802], [6.69, 7.502, 22.574], [7.663, 5.154, 12.992], [4.026, 5.75, 23.676], [2.881, 0.502, 24.099], [0.588, 0.514, 20.557], [5.323, 7.5, 24.047], [9.208, 7.425, 20.605], [0.026, 5.754, 22.089], [5.274, 9.254, 22.091], [8.38, 5.754, 19.021], [0.071, 4.002, 24.044], [7.8, 2.252, 22.286], [7.802, 5.752, 22.284], [2.404, 3.934, 18.61], [6.554, 7.524, 20.166], [6.267, 8.985, 14.758], [6.454, 4.021, 20.428], [5.172, 5.729, 20.018], [1.756, 0.062, 16.288], [10.166, 7.546, 18.44], [8.13, 4.002, 24.097], [-0.147, 5.722, 19.904], [5.271, 2.253, 22.09], [2.882, 7.503, 24.098], [3.469, 5.062, 17.054], [4.035, 7.364, 19.825], [0.021, 2.251, 22.086], [9.275, 2.251, 23.674], [2.879, 4.003, 24.102], [4.931, 7.235, 16.78], [5.321, 4.001, 24.046], [9.278, 9.251, 23.677], [6.295, 0.548, 20.479], [9.275, 5.751, 23.674], [0.074, 0.503, 24.046], [7.878, 3.775, 18.854], [1.439, 4.002, 22.573], [2.552, 9.253, 22.287], [2.796, 0.603, 17.977], [5.274, 5.751, 22.089], [7.949, 7.695, 17.433], [9.187, 3.839, 20.38], [5.902, 5.209, 18.104], [8.132, 0.504, 24.101], [4.026, 9.252, 23.676], [6.689, 0.502, 22.576], [3.49, 8.873, 15.046], [2.34, 7.723, 18.706], [5.106, 9.249, 16.421], [-0.135, 4.038, 18.186], [2.549, 2.253, 22.288], [2.553, 5.751, 22.287], [5.069, 2.22, 19.953], [5.322, 0.504, 24.048], [1.438, 0.501, 22.572], [9.868, 7.743, 16.388], [0.394, 8.681, 14.734], [7.801, 9.252, 22.293], [1.44, 7.502, 22.573], [1.584, 7.843, 16.747], [8.132, 7.499, 24.1], [0.073, 7.503, 24.045], [6.688, 4.002, 22.573], [1.507, 2.076, 18.554], [-0.069, 9.147, 20.026], [-0.007, 2.313, 19.934], [8.343, 7.38, 14.914], [4.412, 0.639, 16.389], [6.393, 2.069, 14.341], [5.008, 5.551, 16.654], [6.864, 7.51, 14.226], [8.12, 7.545, 19.123], [7.277, 0.797, 16.538], [1.864, 9.058, 15.524], [3.878, 0.538, 19.806], [5.8, 6.132, 14.672], [8.502, 9.463, 19.35], [1.505, 9.561, 18.792], [6.314, 9.69, 18.119], [10.104, 5.816, 16.05], [7.214, 7.617, 12.502], [3.831, 9.179, 18.072], [5.727, 2.122, 16.569], [5.95, 4.208, 13.724], [1.376, 3.676, 12.479], [9.776, 4.17, 16.509], [8.894, 1.611, 18.715], [3.929, 2.467, 18.019], [1.268, 7.548, 20.481], [5.407, 3.96, 15.686], [6.393, 2.385, 18.461], [8.204, 0.156, 17.867], [1.649, 5.803, 18.712]]}, "run_times": ["melt and quench of 2 cells with the learned potential PET-MAD, 64 runs (171 atoms): 2,370 to 6,006 s each on 4 vCPUs (AMD EPYC, Intel Xeon).", "r²SCAN relaxation, 128 runs (171 atoms): 114 to 1,258 s each on 16 vCPUs (AMD EPYC, Intel Xeon).", "HSE06 single point, 3 runs (171 atoms): 1,173 to 1,382 s each on 16 vCPUs (Intel Xeon)."]}